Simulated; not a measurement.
{"formula": "CaCoF5", "space_group": "C2/m", "property": "Bader charges", "method": {"name": "r²SCAN+U (U = 2.3 eV on Co), with Bader's analysis of the density", "program": "our DFT code", "known_error": "In our tests on over 100 crystals, our DFT code's and VASP's mean charges of an element differed by 0.01 e in the median, and by about 0.3 e at most, in perchlorates, where our DFT code's match a calculation with all the electrons."}, "notes": ["Sites are numbered by element in the order of the structure's list, and are given only where an element's atoms differ by 0.05 e or more.", "A Bader charge is not an oxidation state: in a salt it's usually smaller, and in an alloy it also counts how the atoms share the space.", "Our own script averages the atoms' charges, and gives any maximum of the density on a bond between two like atoms of a non-metal or metalloid to those atoms.", "The remaining notes are on the crystal's structure and ground state.", "In our tests on five chlorides and bromides, the gap in r²SCAN with a U was up to 1.5 eV too narrow. We have tested no fluoride, whose gap may be several eV too narrow.", "r²SCAN+U can choose the wrong magnetic order, or give one to a crystal that really has none."], "structure": {"cell": {"a": 10.341, "b": 3.854, "c": 6.508, "beta": 128.37}, "sites": [["Ca", "2a", 0, 0, 0], ["Co", "2d", 0, 0.5, 0.5], ["F", "2c", 0, 0, 0.5], ["F", "4i", 0.2735, 0, 0.289], ["F", "4i", 0.4896, 0, 0.1899]], "relaxed_in": "r²SCAN+U (U = 2.3 eV on Co)", "starting_structure": "a calculated one from the Open Quantum Materials Database"}, "values": {"mean_charges_e": {"Ca": 1.72, "Co": 2.03, "F": -0.75}, "charges_of_unlike_sites_e": {"F1": -0.74, "F2": -0.72, "F3": -0.78}, "mean_basin_volumes_Å3": {"Ca": 12.4, "Co": 7.1, "F": 16.2}}, "ground_state": {"method": "r²SCAN+U", "program": "our DFT code", "energy_above_hull_meV_per_atom": 23, "magnetic_order": "antiferromagnetic"}, "notes_on_the_results": {"notes": ["The remaining notes are on the crystal's structure and ground state.", "The crystal's relaxation began in space group P-1 with 7 atoms in the primitive cell, and ended within 0.03 Å of the higher symmetry of space group C2/m.", "The crystal lies 23 meV per atom above another structure of this formula, one from OQMD in space group C2/c."]}, "run_times": {"this_property": ["Our DFT code, r²SCAN+U single point with Bader charges (14 atoms, 225 k-points, spin-polarised): 49 s on 16 vCPUs (AMD EPYC)."]}}